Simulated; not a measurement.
{"formula": "YSb3Te6", "space_group": "P2_1/m", "property": "effective masses", "method": {"name": "r²SCAN+rVV10 without spin–orbit coupling or phonons, as the bare bands' conductivity masses, averaged over each edge's carriers at 300 K", "program": "The DFT code and BoltzTraP2 26.3.1", "known_error": "In our tests against HSE06 with spin–orbit coupling, r²SCAN's mean masses were 8% off for the electrons of 12 semiconductors and 13% off for the holes of nine, which were mostly too light."}, "notes": ["A carrier's mass is the harmonic mean over directions.", "The distance to the next band is the least at one k-point, among the states within 0.1 eV of the edge.", "Spin–orbit coupling on its heavy atoms can change the masses markedly.", "Coordinates of k are in the reciprocal axes of the conventional cell.", "The remaining notes are on the crystal's structure and ground state.", "Without spin–orbit coupling, a narrow gap in r²SCAN+rVV10 of a compound of Sb, Te, Hg or Tl can be too wide as well as too narrow.", "With spin–orbit coupling a gap in r²SCAN+rVV10 is usually too narrow, so it needn't be nearer the real one than the gap without."], "caution": "The crystal's structure or ground state is in some doubt; see the notes after the results.", "structure": {"cell": {"a": 12.932, "b": 4.229, "c": 12.899, "beta": 109.24}, "sites": [["Y", "2e", 0.1919, 0.25, 0.0413], ["Sb", "2e", 0.343, 0.25, 0.4481], ["Sb", "2e", 0.6037, 0.25, 0.1428], ["Sb", "2e", 0.9577, 0.25, 0.6964], ["Te", "2e", 0.1258, 0.25, 0.4742], ["Te", "2e", 0.2359, 0.25, 0.8026], ["Te", "2e", 0.5715, 0.25, 0.3904], ["Te", "2e", 0.6109, 0.25, 0.9227], ["Te", "2e", 0.7641, 0.25, 0.7572], ["Te", "2e", 0.9713, 0.25, 0.1053]], "relaxed_in": "r²SCAN+rVV10", "starting_structure": "a calculated one from the Alexandria database"}, "values": {"electron_mass_mₑ": 0.51, "electron_masses_by_direction_mₑ": {"at 8° from a": 0.27, "along b": 0.91, "at 8° from the normal to the ab plane": 0.93}, "electron_density_of_states_mass_mₑ": 1.0, "effective_density_of_conduction_states_at_300_K_per_cm3": 2.6e+19, "conduction_bottom_at": "near k = (0.51, 0, −0.3)", "distance_to_the_next_conduction_band_eV": 0.01, "hole_mass_mₑ": 0.61, "hole_masses_by_direction_mₑ": {"at 6° from c": 0.33, "along b": 0.75, "at 6° from the normal to the bc plane": 1.8}, "hole_density_of_states_mass_mₑ": 0.78, "effective_density_of_valence_states_at_300_K_per_cm3": 1.7e+19, "valence_top_at": "zone-boundary point k = (0, 0, 0.5)", "distance_to_the_next_valence_band_eV": 0.23}, "ground_state": {"method": "r²SCAN+rVV10", "program": "dft", "energy_above_hull_meV_per_atom": 33, "magnetic_order": "none"}, "notes_on_the_results": {"notes": ["The remaining notes are on the crystal's structure and ground state.", "The ground state's band edges weren't searched for again with spin–orbit coupling, so its gap with that may be too wide."]}, "run_times": {"this_property": ["r²SCAN+rVV10 single point with band energies, 7 runs (20 atoms, 48 k-points): from 12 s (bands at 1 k-point) to 73 s (bands at 320 k-points) on 16 vCPUs (AMD EPYC), summing to 5.2 min.", "BoltzTraP2, band interpolation and Boltzmann transport (20 atoms, 6 bands, 732 irreducible k-points): 25 s on 4 vCPUs (AMD EPYC).", "Together these used 85 vCPU-minutes."]}}